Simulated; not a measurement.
{"formula": "Hf6Al7", "space_group": "R-3m", "property": "relaxed structure and formation energy", "method": {"name": "r²SCAN", "program": "dft", "known_error": "On alloys and other crystals with few anions or none in our tests, it missed measured formation enthalpies by 0.05 eV per atom and volumes by 1.5% on average. Its competing phases and elements may have used any of our builds. Put on one zero, their energies agreed within 0.13 meV per atom in nine of ten, but about one magnetic run in fifty ended in another state."}, "notes": ["A learned potential took the relaxation's first steps, and DFT finished it. No distortion of lower symmetry was looked for, except any that an order of spins or orbitals brings, so the crystal may be unstable against one.", "The values with spin–orbit coupling rest on a further run, with no atom moved. All the others leave it out.", "The hull is built from a list of measured and predicted phases of these elements, in the same method. Most of those were relaxed by a learned potential and then loosely by DFT, which in a few left the potential's cell as it was.", "In our tests the cohesive energies of 22 transition metals missed by 0.4 eV per atom on average, and a compound carries its elements' errors in proportion.", "The states at the Fermi level are averaged over about 0.1 eV.", "A label such as Hf1 counts that element's sites, in the structure's order.", "The formation energy is relative to hcp Hf and fcc Al.", "Our list of phases has no other structure of this formula, so none was compared."], "structure": {"cell": {"a": 5.301, "c": 29.099}, "sites": [["Hf", "6c", 0, 0, 0.1657], ["Hf", "6c", 0, 0, 0.3508], ["Hf", "6c", 0, 0, 0.4543], ["Al", "3a", 0, 0, 0], ["Al", "18h", 0.1643, 0.8357, 0.7424]], "relaxed_in": "r²SCAN", "before_relaxation": {"source": "a calculated one from the Alexandria database", "space_group": "R-3m", "cell": {"a": 5.322, "c": 29.228}, "sites": [["Hf", "6c", 0, 0, 0.1657], ["Hf", "6c", 0, 0, 0.3509], ["Hf", "6c", 0, 0, 0.4541], ["Al", "3a", 0, 0, 0], ["Al", "18h", 0.1643, 0.8357, 0.7426]]}}, "values": {"formation_energy_eV_per_atom": -0.489, "energy_above_hull_meV_per_atom": 0, "cohesive_energy_eV_per_atom": 5.36, "band_gap_eV": 0.0, "states_at_fermi_level_per_eV_per_atom": 0.39, "unenhanced_sommerfeld_coefficient_mJ_per_K2_per_mol_of_atoms": 0.91, "density_g_per_cm3": 8.86, "volume_Å3_per_atom": 18.16, "magnetic_order": "none", "formation_energy_with_spin_orbit_eV_per_atom": -0.49, "band_gap_with_spin_orbit_eV": 0.0, "states_at_fermi_level_with_spin_orbit_per_eV_per_atom": 0.39, "dimensions_of_bonding": 3, "is_polar": false, "nearest_neighbours_Å": {"Al–Al": 2.61, "Hf–Hf": 2.66, "Hf–Al": 2.96}, "neighbours": {"Hf1": "6 Al (3 at 3.04 and 3 at 3.07 Å) and 9 Hf (3 at 3.06, 3 at 3.33 and 3 at 3.35 Å)", "Hf2": "4 Hf (1 at 3.01 and 3 at 3.22 Å) and 12 Al (6 at 3.10 and 6 at 3.15 Å)", "Hf3": "8 Hf (1 at 2.66 and 7 at 3.01 to 3.35 Å) and 6 Al at 2.96 Å", "Al1": "6 Al at 2.69 Å and 6 Hf at 3.10 Å [icosahedron]", "Al2": "5 Al (2 at 2.61 and 3 at 2.69 Å) and 7 Hf at 2.96 to 3.15 Å [icosahedron]"}, "lowest_mixture_of_other_formulas": [{"formula": "Hf4Al3", "space_group": "P6/mmm", "share_of_atoms": 0.538, "formation_energy_eV_per_atom": -0.446, "structure_is_from": "the Materials Project"}, {"formula": "HfAl2", "space_group": "P6_3/mmc", "share_of_atoms": 0.462, "formation_energy_eV_per_atom": -0.512, "structure_is_from": "the Materials Project"}], "energy_above_that_mixture_meV_per_atom": -13}, "notes_on_the_results": {"notes": ["The relaxed crystal is itself among the listed phases, one from Alexandria.", "No lower state came from starting with parallel or opposed spins."]}, "run_times": {"relaxation_and_ground_state": ["The learned potential PET-MAD, first guess at the structure, which DFT may not use (13 atoms): 14 s on 4 vCPUs (AMD EPYC).", "r²SCAN single point, 11 runs: from 6 s (13 atoms, 196 k-points, light settings) to 35 s (26 atoms, 98 k-points, spin-polarised, light settings) on 4 vCPUs, summing to 3.4 min.", "r²SCAN single point (26 atoms, 100 k-points, spin-polarised, light settings): 4 s on one H100 GPU.", "r²SCAN relaxation (13 atoms, 196 k-points, 5 steps): 22 s on 4 vCPUs (Intel Xeon 6975P-C).", "r²SCAN single point with band energies (13 atoms, 242 k-points, bands at 150 k-points): 57 s on 4 vCPUs (Intel Xeon Platinum 8259CL).", "r²SCAN single point with density of states (13 atoms, 100 k-points, 800-point k-mesh for the density of states): 8 s on 16 vCPUs (AMD EPYC).", "r²SCAN+SOC single point with density of states (13 atoms, 100 k-points, 800-point k-mesh for the density of states): 16 s on 16 vCPUs (AMD EPYC).", "Together these used 26 vCPU-minutes and 4 s of an H100."]}}